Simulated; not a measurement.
{"formula": "La3Pt7Si4", "space_group": "C2/m", "property": "relaxed structure and formation energy", "method": {"name": "r²SCAN", "program": "our DFT code", "known_error": "On alloys and other crystals with few anions or none in our tests, it missed measured formation enthalpies by 0.05 eV per atom and volumes by 1.5% on average. Its competing phases and elements may have used any of our builds. Put on one zero, their energies agreed within 0.13 meV per atom in nine of ten, but about one magnetic run in fifty ended in another state."}, "notes": ["A learned potential took the relaxation's first steps, and DFT finished it. No distortion of lower symmetry was looked for, except any that an order of spins or orbitals brings, so the crystal may be unstable against one.", "The values with spin–orbit coupling rest on a further run, with no atom moved. All the others leave it out. In our tests on six compounds, our DFT code and VASP differed by 0.01 eV per atom on average in the coupling's effect on the formation energy.", "The hull is built from a list of measured and predicted phases of these elements, in the same method. Most of those were relaxed by a learned potential and then loosely by DFT, which in a few left the potential's cell as it was.", "In our tests the cohesive energies of 22 transition metals missed by 0.4 eV per atom on average, and a compound carries its elements' errors in proportion.", "The states at the Fermi level are averaged over about 0.1 eV.", "A label such as La1 counts that element's sites, in the structure's order.", "The formation energy is relative to double hcp La, fcc Pt and diamond Si.", "Our list of phases has no other structure of this formula, so none was compared."], "structure": {"cell": {"a": 15.967, "b": 4.138, "c": 9.776, "beta": 126.71}, "sites": [["La", "2a", 0, 0, 0], ["La", "4i", 0.3311, 0, 0.3335], ["Pt", "2c", 0, 0, 0.5], ["Pt", "4i", 0.1707, 0, 0.4138], ["Pt", "4i", 0.3025, 0, 0.9528], ["Pt", "4i", 0.4926, 0, 0.7455], ["Si", "4i", 0.109, 0, 0.8256], ["Si", "4i", 0.3301, 0, 0.7187]], "relaxed_in": "r²SCAN", "before_relaxation": {"source": "a calculated one from the Alexandria database", "space_group": "C2/m", "cell": {"a": 15.961, "b": 4.151, "c": 9.764, "beta": 126.3}, "sites": [["La", "2a", 0, 0, 0], ["La", "4i", 0.3295, 0, 0.3315], ["Pt", "2c", 0, 0, 0.5], ["Pt", "4i", 0.1694, 0, 0.4152], ["Pt", "4i", 0.304, 0, 0.9542], ["Pt", "4i", 0.4927, 0, 0.7418], ["Si", "4i", 0.1097, 0, 0.8256], ["Si", "4i", 0.3305, 0, 0.7201]]}}, "values": {"formation_energy_eV_per_atom": -1.07, "energy_above_hull_meV_per_atom": 126, "cohesive_energy_eV_per_atom": 6.09, "band_gap_eV": 0.0, "states_at_fermi_level_per_eV_per_atom": 0.32, "unenhanced_sommerfeld_coefficient_mJ_per_K2_per_mol_of_atoms": 0.76, "density_g_per_cm3": 12.15, "volume_Å3_per_atom": 18.49, "magnetic_order": "none", "formation_energy_with_spin_orbit_eV_per_atom": -1.045, "band_gap_with_spin_orbit_eV": 0.0, "states_at_fermi_level_with_spin_orbit_per_eV_per_atom": 0.35, "dimensions_of_bonding": 3, "is_polar": false, "nearest_neighbours_Å": {"Pt–Si": 2.44, "La–Pt": 2.99, "La–Si": 3.07}, "neighbours": {"La1": "6 Si (2 at 3.08 and 4 at 3.21 Å) and 10 Pt (4 at 3.18, 2 at 3.26 and 4 at 3.56 Å)", "La2": "10 Pt at 2.99 to 3.47 Å and 4 Si (2 at 3.07 and 2 at 3.10 Å)", "Pt1": "2 Si at 2.56 Å (180° apart), 4 La at 2.99 Å and 6 Pt (4 at 3.22 and 2 at 3.30 Å)", "Pt2": "3 Si (2 at 2.44 and 1 at 2.51 Å), 5 Pt (2 at 2.90, 2 at 2.94 and 1 at 3.30 Å) and 4 La (1 at 3.09, 2 at 3.24 and 1 at 3.26 Å)", "Pt3": "4 Si (1 at 2.55, 1 at 2.58 and 2 at 2.70 Å), 3 Pt (1 at 2.80 and 2 at 3.13 Å) and 5 La (2 at 3.09, 1 at 3.47 and 2 at 3.56 Å)", "Pt4": "3 Si (1 at 2.45 and 2 at 2.57 Å), 5 Pt (1 at 2.80, 2 at 2.94 and 2 at 3.22 Å) and 4 La (2 at 3.18, 1 at 3.23 and 1 at 3.34 Å)", "Si1": "6 Pt at 2.55 to 2.70 Å and 3 La (2 at 3.07 and 1 at 3.08 Å)", "Si2": "5 Pt at 2.44 to 2.58 Å and 4 La (2 at 3.10 and 2 at 3.21 Å) [1 more La at 3.78 Å]"}, "lowest_mixture_of_other_formulas": [{"formula": "LaPt2Si2", "space_group": "P4/nmm", "share_of_atoms": 0.357, "formation_energy_eV_per_atom": -1.189, "structure_is_from": "the Materials Project"}, {"formula": "LaPt3Si", "space_group": "P4mm", "share_of_atoms": 0.357, "formation_energy_eV_per_atom": -1.175, "structure_is_from": "the Materials Project"}, {"formula": "LaPt2Si", "space_group": "Cmcm", "share_of_atoms": 0.286, "formation_energy_eV_per_atom": -1.232, "structure_is_from": "OQMD"}], "energy_above_that_mixture_meV_per_atom": 126}, "notes_on_the_results": {"notes": ["No lower state came from starting with parallel spins."]}, "run_times": {"relaxation_and_ground_state": ["The learned potential PET-MAD, first guess at the structure, which DFT may not use (14 atoms): 9 s on 4 vCPUs (AMD EPYC).", "Our DFT code, r²SCAN single point, 2 runs (14 atoms): 21 s (135 k-points, light settings) and 23 s (40 k-points, spin-polarised) on 4 vCPUs (Intel Xeon).", "Our DFT code, r²SCAN single point, 3 runs (14 atoms): from 9 s (135 k-points, spin-polarised, light settings) to 16 s (375 k-points) on 16 vCPUs (Intel Xeon), summing to 38 s.", "Our DFT code, r²SCAN relaxation (14 atoms, 160 k-points, 6 steps): 39 s on 16 vCPUs (Intel Xeon).", "Our DFT code, r²SCAN single point with band energies (14 atoms, 160 k-points, bands at 241 k-points): 23 s on 16 vCPUs (Intel Xeon).", "Our DFT code, r²SCAN single point with density of states (14 atoms, 81 k-points, 648-point k-mesh for the density of states): 12 s on 16 vCPUs (Intel Xeon).", "Our DFT code, r²SCAN+SOC single point with density of states (14 atoms, 81 k-points, 648-point k-mesh for the density of states): 46 s on 16 vCPUs (Intel Xeon).", "Together these used 46 vCPU-minutes."]}}